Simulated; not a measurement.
{"formula": "Ni14RhZn", "space_group": "Amm2", "property": "Bader charges", "method": {"name": "r²SCAN, with Bader's analysis of the density", "program": "our DFT code", "known_error": "In our tests on over 100 crystals, our DFT code's and VASP's mean charges of an element differed by 0.01 e in the median, and by about 0.3 e at most, in perchlorates, where our DFT code's match a calculation with all the electrons."}, "notes": ["Sites are numbered by element in the order of the structure's list, and are given only where an element's atoms differ by 0.05 e or more.", "A Bader charge is not an oxidation state: in a salt it's usually smaller, and in an alloy it also counts how the atoms share the space.", "Our own script averages the atoms' charges, and gives any maximum of the density on a bond between two like atoms of a non-metal or metalloid to those atoms.", "Electrons between the atoms, as in an electride, count as an atom's unless the density has a maximum there.", "The remaining notes are on the crystal's structure and ground state.", "r²SCAN can give a metal moments that are too large, or that the real one lacks, and can choose the wrong order."], "structure": {"cell": {"a": 8.141, "b": 4.972, "c": 8.637}, "sites": [["Ni", "2a", 0, 0, 0], ["Ni", "2a", 0, 0, 0.5003], ["Ni", "4c", 0.2476, 0, 0.1659], ["Ni", "4c", 0.2467, 0, 0.665], ["Ni", "4d", 0, 0.2506, 0.2489], ["Ni", "4e", 0.5, 0.2485, 0.5818], ["Ni", "8f", 0.2446, 0.2489, 0.4172], ["Rh", "2b", 0.5, 0, 0.8313], ["Zn", "2b", 0.5, 0, 0.3321]], "relaxed_in": "r²SCAN", "starting_structure": "a calculated one from the Alexandria database"}, "values": {"mean_charges_e": {"Ni": 0.0, "Rh": -0.41, "Zn": 0.36}, "charges_of_unlike_sites_e": {"Ni1": 0.02, "Ni2": -0.04, "Ni3": 0.01, "Ni4": 0.03, "Ni5": -0.01, "Ni6": -0.01, "Ni7": 0.01}, "mean_basin_volumes_Å3": {"Ni": 10.7, "Rh": 14.3, "Zn": 10.1}}, "ground_state": {"method": "r²SCAN", "program": "our DFT code", "energy_above_hull_meV_per_atom": 50, "magnetic_order": "ferromagnetic"}, "run_times": {"this_property": ["Our DFT code, r²SCAN single point with Bader charges (16 atoms, 1,296 k-points, spin-polarised): 7.9 min on 16 vCPUs (Intel Xeon)."]}}